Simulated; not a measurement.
{"formula": "Mg2CdZnO4", "space_group": "I-42m", "property": "electric field gradients and quadrupole couplings", "method": {"name": "r²SCAN", "program": "dft", "known_error": "In our tests on 74 crystals, 83 quadrupole couplings of various elements lay typically 10% from the measured ones, and within 25% four times in five, though small ones can be far off."}, "notes": ["The gradients are for atoms at rest. Vzz is the tensor's principal value of largest size. A coupling is the size of eQVzz/h, for the isotope's tabulated quadrupole moment Q (Stone, IAEA, INDC(NDS)-0833, 2021).", "The remaining notes are on the crystal's structure and ground state.", "The gap of an oxide of Zn, Cd, In or tetravalent Sn in r²SCAN is often half the real one."], "structure": {"cell": {"a": 4.707, "c": 9.241}, "sites": [["Mg", "4d", 0, 0.5, 0.25], ["Cd", "2a", 0, 0, 0], ["Zn", "2b", 0, 0, 0.5], ["O", "8i", 0.2304, 0.2304, 0.3649]], "relaxed_in": "r²SCAN", "starting_structure": "a calculated one from the Alexandria database"}, "values": {"sites": {"Mg": {"Vzz_1e21_V_per_m2": 0.76, "asymmetry": 0.0, "isotope": "25Mg", "quadrupole_coupling_size_MHz": 3.65, "highest_NQR_line_MHz": 1.09}, "Cd": {"Vzz_1e21_V_per_m2": 0.21, "asymmetry": 0.0}, "Zn": {"Vzz_1e21_V_per_m2": -2.73, "asymmetry": 0.0, "Vzz_axis": "along c", "isotope": "67Zn", "quadrupole_coupling_size_MHz": 8.04, "highest_NQR_line_MHz": 2.41}, "O": {"Vzz_1e21_V_per_m2": -3.01, "asymmetry": 0.64, "isotope": "17O", "quadrupole_coupling_size_MHz": 1.86, "highest_NQR_line_MHz": 0.522}}}, "ground_state": {"method": "r²SCAN", "program": "dft", "energy_above_hull_meV_per_atom": 99, "magnetic_order": "none"}, "run_times": {"this_property": ["r²SCAN single point with electric field gradients (8 atoms, 400 k-points): 8 s on 4 vCPUs (AMD EPYC)."]}}